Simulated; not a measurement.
{"formula": "CaCu3Mn4O12", "space_group": "Im-3", "property": "phonon spectrum", "method": {"name": "harmonic phonons by finite displacements in r²SCAN+U", "program": "The DFT code for the forces and phonopy 4.13 for the interpolation, with our own scripts for the force constants and sums", "known_error": "In our tests on crystals that r²SCAN makes magnetic metals, the highest optical frequency at Γ, without any longitudinal shift, was typically 4% from the measured one and at worst 19% (12 crystals), but it gave a stable ferromagnet (hcp Co) a large imaginary mode in two programs."}, "notes": ["The force constants are from frozen waves at 3 distinct wavevectors, on a superlattice that is at least 12 Å across.", "The electrons are smeared by 0.15 eV, which weakens any anomaly that comes from the Fermi surface.", "The sums over the modes are given whether or not the crystal survives to each temperature, and leave out anharmonicity, thermal expansion, the electrons' part and the spins' part.", "The forces are those of its calculated ferrimagnetic order at 0 K.", "The k-points can move a metal's low modes far: in our tests a denser mesh raised one by half in one metal, and made a large imaginary one real in another.", "An instability that the Fermi surface causes between the calculated wavevectors could be missed, as could a weak one to a uniform strain.", "The Debye temperature is that of a Debye spectrum with the same mean frequency, and can lie far from the usual one, which rests on the sound waves.", "The dispersion's lines are in the reciprocal axes of the conventional cell, and run from Γ up to the wave that doubles the primitive cell. A point with * is interpolated, which is least sure for the lowest branches, and can make a real mode imaginary.", "The remaining notes are on the crystal's structure and ground state.", "r²SCAN binds monovalent Cu in oxides too weakly against divalent Cu and the metal, by about 0.1 eV for each Cu atom in our test against measurement. So it makes Cu₂O unstable against CuO and Cu, though the real one is stable.", "r²SCAN+U can choose the wrong magnetic order, or give one to a crystal that really has none."], "caution": "Some of these results are doubtful; see the notes after them.", "values": {"has_imaginary_modes": false, "highest_frequency_cm-1": 707, "optical_frequencies_at_gamma_cm-1": [146, 146, 146, 187, 187, 187, 194, 194, 194, 223, 223, 247, 247, 247, 255, 255, 255, 255, 286, 286, 286, 289, 289, 317, 317, 317, 376, 376, 376, 424, 424, 424, 434, 458, 458, 458, 512, 513, 523, 523, 527, 527, 527, 569, 569, 569, 570, 570, 570, 580, 580, 607, 607, 607, 680, 680, 680], "frequencies_at_zone_boundary_cm-1": {"N": [132, 134, 139, 139, 159, 163, 165, 183, 191, 194, 204, 208, 215, 218, 232, 246, 256, 258, 274, 274, 286, 287, 294, 295, 314, 317, 320, 331, 338, 354, 362, 370, 374, 382, 404, 452, 465, 477, 483, 500, 514, 531, 542, 544, 549, 550, 554, 559, 562, 566, 572, 577, 592, 595, 595, 601, 675, 677, 689, 694], "H": [157, 157, 157, 162, 162, 162, 189, 189, 189, 190, 190, 190, 207, 207, 207, 239, 239, 239, 261, 261, 261, 272, 272, 272, 312, 332, 332, 350, 350, 350, 369, 369, 369, 373, 373, 474, 474, 474, 476, 507, 507, 507, 510, 510, 510, 544, 544, 544, 571, 571, 573, 573, 573, 583, 619, 619, 666, 666, 666, 707]}, "dispersion_cm-1": {"(ζ, 0, 0)": {"ζ = 0": [0, 0, 0, 146, 146, 146, 187, 187, 187, 194, 194, 194, 223, 223, 247, 247, 247, 255, 255, 255, 255, 286, 286, 286, 289, 289, 317, 317, 317, 376, 376, 376, 424, 424, 424, 434, 458, 458, 458, 512, 513, 523, 523, 527, 527, 527, 569, 569, 569, 570, 570, 570, 580, 580, 607, 607, 607, 680, 680, 680], "ζ = 1/2*": [100, 100, 148, 150, 155, 173, 182, 190, 191, 193, 197, 203, 205, 210, 223, 224, 251, 254, 258, 268, 279, 279, 282, 318, 318, 319, 322, 329, 331, 349, 356, 380, 380, 394, 406, 458, 460, 476, 479, 508, 510, 515, 518, 531, 540, 552, 556, 559, 567, 568, 571, 580, 586, 590, 604, 605, 638, 685, 685, 692], "ζ = 1": [157, 157, 157, 162, 162, 162, 189, 189, 189, 190, 190, 190, 207, 207, 207, 239, 239, 239, 261, 261, 261, 272, 272, 272, 312, 332, 332, 350, 350, 350, 369, 369, 369, 373, 373, 474, 474, 474, 476, 507, 507, 507, 510, 510, 510, 544, 544, 544, 571, 571, 573, 573, 573, 583, 619, 619, 666, 666, 666, 707]}, "(ζ, ζ, 0)": {"ζ = 0": [0, 0, 0, 146, 146, 146, 187, 187, 187, 194, 194, 194, 223, 223, 247, 247, 247, 255, 255, 255, 255, 286, 286, 286, 289, 289, 317, 317, 317, 376, 376, 376, 424, 424, 424, 434, 458, 458, 458, 512, 513, 523, 523, 527, 527, 527, 569, 569, 569, 570, 570, 570, 580, 580, 607, 607, 607, 680, 680, 680], "ζ = 1/4*": [75, 84, 130, 149, 149, 153, 178, 186, 188, 191, 193, 202, 216, 225, 236, 240, 244, 248, 261, 270, 282, 286, 294, 298, 306, 315, 315, 318, 341, 356, 364, 374, 401, 402, 412, 442, 461, 467, 469, 509, 512, 525, 532, 534, 536, 558, 559, 560, 569, 569, 572, 581, 586, 591, 595, 602, 611, 685, 688, 692], "ζ = 1/2": [132, 134, 139, 139, 159, 163, 165, 183, 191, 194, 204, 208, 215, 218, 232, 246, 256, 258, 274, 274, 286, 287, 294, 295, 314, 317, 320, 331, 338, 354, 362, 370, 374, 382, 404, 452, 465, 477, 483, 500, 514, 531, 542, 544, 549, 550, 554, 559, 562, 566, 572, 577, 592, 595, 595, 601, 675, 677, 689, 694]}, "(ζ, ζ, ζ)": {"ζ = 0": [0, 0, 0, 146, 146, 146, 187, 187, 187, 194, 194, 194, 223, 223, 247, 247, 247, 255, 255, 255, 255, 286, 286, 286, 289, 289, 317, 317, 317, 376, 376, 376, 424, 424, 424, 434, 458, 458, 458, 512, 513, 523, 523, 527, 527, 527, 569, 569, 569, 570, 570, 570, 580, 580, 607, 607, 607, 680, 680, 680], "ζ = 1/2*": [146, 146, 146, 158, 158, 171, 171, 171, 185, 185, 185, 199, 231, 231, 231, 259, 259, 259, 289, 294, 294, 294, 302, 302, 325, 325, 325, 329, 329, 352, 352, 352, 373, 373, 373, 447, 480, 480, 480, 536, 536, 536, 536, 543, 543, 551, 551, 551, 575, 575, 575, 590, 590, 590, 591, 591, 682, 696, 696, 696], "ζ = 1": [157, 157, 157, 162, 162, 162, 189, 189, 189, 190, 190, 190, 207, 207, 207, 239, 239, 239, 261, 261, 261, 272, 272, 272, 312, 332, 332, 350, 350, 350, 369, 369, 369, 373, 373, 474, 474, 474, 476, 507, 507, 507, 510, 510, 510, 544, 544, 544, 571, 571, 573, 573, 573, 583, 619, 619, 666, 666, 666, 707]}}, "density_of_states": {"bin_width_cm-1": 40, "percent_of_modes": [0, 0, 1, 7, 10, 8, 8, 9, 8, 6, 1, 5, 5, 10, 13, 2, 2, 4]}, "mean_frequency_cm-1": 384, "mean_frequency_by_element_cm-1": {"Ca": 217, "Cu": 222, "Mn": 323, "O": 459}, "debye_temperature_of_the_mean_frequency_K": 737, "widest_gap_cm-1": 10, "branch_groups": [{"branches": 35, "range_cm-1": [0, 424], "kinetic_energy_percent": {"O": 38, "Mn": 29, "Cu": 24}}, {"branches": 4, "range_cm-1": [434, 491], "kinetic_energy_percent": {"O": 82, "Mn": 16}}, {"branches": 21, "range_cm-1": [499, 707], "kinetic_energy_percent": {"O": 92}}], "zero_point_energy_meV_per_atom": 71.4, "vibrational_free_energy_meV_per_atom": {"50 K": 71, "100 K": 71, "200 K": 64, "298 K": 51, "600 K": -24, "1000 K": -179}, "vibrational_entropy_J_per_K_mol_atoms": {"50 K": 0.4, "100 K": 2.7, "200 K": 9.5, "298 K": 16.1, "600 K": 30.8, "1000 K": 42.9}, "isochoric_heat_capacity_J_per_K_mol_atoms": {"50 K": 1.3, "100 K": 6.0, "200 K": 14.1, "298 K": 18.5, "600 K": 23.0, "1000 K": 24.2}, "isochoric_specific_heat_at_298_K_J_per_g_K": 0.577, "mean_on_site_force_constant_N_per_m": {"Ca": 119, "Cu": 231, "Mn": 384, "O": 221}, "rms_displacement_along_one_axis_at_298_K_Å": {"Ca": 0.071, "Cu": 0.063, "Mn": 0.05, "O": 0.068}, "rms_displacement_along_one_axis_at_0_K_Å": {"Ca": 0.046, "Cu": 0.038, "Mn": 0.033, "O": 0.052}}, "structure": {"cell": {"a": 7.2}, "sites": [["Ca", "2a", 0, 0, 0], ["Cu", "6b", 0, 0.5, 0.5], ["Mn", "8c", 0.25, 0.25, 0.25], ["O", "24g", 0, 0.1813, 0.302]], "relaxed_in": "r²SCAN+U (U = 1.7 eV on Mn)", "starting_structure": "a calculated one from the Materials Project"}, "ground_state": {"method": "r²SCAN+U", "program": "dft", "energy_above_hull_meV_per_atom": 1, "magnetic_order": "ferrimagnetic"}, "notes_on_the_results": {"notes": ["The zone's boundary is listed only where a wave doubles the cell. The softest mode there has 52% of its kinetic energy on Cu, 20% on Mn, 14% on Ca and 14% on O, and moves the atoms mostly across the wavevector. Cu moves furthest.", "It's calculated as a metal, without LO–TO splitting, so if the real crystal has a gap, the top of each band of modes may be too low.", "The remaining notes are on the crystal's structure and ground state.", "The crystal's relaxation began in space group C2/m with 20 atoms in the primitive cell, and ended within 0.03 Å of the higher symmetry of space group Im-3.", "The crystal has moments on Cu, which has no U, and in our tests on such compounds so narrow a gap in r²SCAN+U was typically a seventh of HSE06's."]}, "run_times": {"this_property": ["r²SCAN+U single point (20 atoms, 6×6×6 k-mesh, spin-polarised): 15 s on 4 vCPUs (AMD EPYC).", "r²SCAN+U single point, 28 runs (spin-polarised): from 34 s (20 atoms, 6×6×6 k-mesh) to 4.4 min (40 atoms, 108 k-points) on 16 vCPUs, summing to 61 min.", "phonopy, phonon spectrum and thermal properties from given force constants (20 atoms): 1 s on 4 vCPUs (AMD EPYC).", "phonopy, phonon density of states from given force constants (20 atoms): 1 s on 4 vCPUs (AMD EPYC).", "phonopy, phonon dispersion from given force constants (20 atoms): 1 s on 4 vCPUs (AMD EPYC).", "Together these used 16 vCPU-hours."]}}